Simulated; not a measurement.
{"formula": "NaCoNp2S4", "space_group": "Cmcm", "property": "relaxed structure and formation energy", "method": {"name": "r²SCAN", "program": "dft", "known_error": "On compounds of Pa to Cm in our tests, with or without rVV10, it missed over 50 measured formation enthalpies by 0.07 to 0.08 eV per atom and 147 volumes by 2.2% on average."}, "notes": ["A learned potential took the relaxation's first steps, and DFT finished it. No distortion of lower symmetry was looked for, except any that an order of spins or orbitals brings, so the crystal may be unstable against one.", "The hull is built from a list of measured and predicted phases of these elements, in the same method. Most of those were relaxed by a learned potential and then loosely by DFT, which in a few left the potential's cell as it was.", "In our tests the cohesive energies of 22 transition metals missed by 0.4 eV per atom on average, and a compound carries its elements' errors in proportion.", "In our tests the cohesive energies of Th to Cm missed by up to 1 eV per atom.", "A label such as S1 counts that element's sites, in the structure's order.", "Our list of phases has no other structure of this formula, so none was compared.", "A partly filled 5f shell has several states in r²SCAN, and a calculation can end in one that is up to 0.1 eV per atom above the lowest, with another gap and another ranking of the magnetic orders.", "The moments on neptunium are the spins alone, without the orbital moment, which opposes the spin and is usually as large or larger. The real moments on neptunium, and their order, may be quite different, or they may vanish.", "Neptunium has no stable isotope, so this crystal is radioactive.", "r²SCAN can choose the wrong magnetic order, or give one to a crystal that really has none.", "r²SCAN puts the magnetic metals Cr, Fe and Co too low in energy beside many of their compounds, so this crystal's energy above the hull may be too high."], "structure": {"cell": {"a": 3.966, "b": 13.394, "c": 13.922}, "sites": [["Na", "4c", 0, 0.0963, 0.25], ["Co", "4c", 0, 0.8273, 0.25], ["Np", "8f", 0, 0.365, 0.0639], ["S", "4a", 0, 0, 0], ["S", "4c", 0, 0.4339, 0.25], ["S", "8f", 0, 0.27, 0.6177]], "relaxed_in": "r²SCAN", "before_relaxation": {"source": "a calculated one from the Alexandria database", "left_out_as_compressed": true, "compared_with": "the relaxed cell, which is over 3% larger"}}, "values": {"formation_energy_eV_per_atom": -1.624, "energy_above_hull_meV_per_atom": 85, "cohesive_energy_eV_per_atom": 4.92, "band_gap_eV": 0.06, "gap_is_direct": true, "least_direct_gap_eV": 0.06, "density_g_per_cm3": 6.15, "volume_Å3_per_atom": 23.11, "magnetic_order": "antiferromagnetic", "kind_of_order_is_decided_in_this_method": true, "net_moment_μB_per_formula_unit": 0.0, "dimensions_of_bonding": 3, "is_polar": false, "nearest_neighbours_Å": {"Co–S": 2.26, "Np–S": 2.75, "Na–S": 2.94}, "neighbours": {"Na": "6 S (2 at 2.94 and 4 at 3.25 Å) [distorted NaS₆ trigonal prism; 2 more S at 3.71 Å]", "Co": "4 S (2 at 2.26 and 2 at 2.44 Å) [CoS₄ tetrahedron]", "Np": "6 S (1 at 2.75, 2 at 2.79 and 3 at 2.83 Å) [NpS₆ octahedron, angles 87 to 95°]", "S1": "4 Np at 2.83 Å", "S2": "2 Co at 2.44 Å (108° apart), 2 Np at 2.75 Å and 2 Na at 2.94 Å", "S3": "1 Co at 2.26 Å, 3 Np (2 at 2.79 and 1 at 2.83 Å) and 2 Na at 3.25 Å"}, "shortest_distances_of_other_pairs_Å": {"Co–Np": 3.3, "Na–Co": 3.6, "Na–Na": 3.97, "Co–Co": 3.97, "Np–Np": 3.97}, "lowest_mixture_of_other_formulas": [{"formula": "NaNpS2", "space_group": "R-3m", "share_of_atoms": 0.5, "formation_energy_eV_per_atom": -1.927, "structure_is_from": "OQMD"}, {"formula": "Np2S3", "space_group": "Pnma", "share_of_atoms": 0.312, "formation_energy_eV_per_atom": -2.181, "structure_is_from": "the Materials Project"}, {"formula": "CoS", "space_group": "F-43m", "share_of_atoms": 0.125, "formation_energy_eV_per_atom": -0.51, "structure_is_from": "our own calculations"}, {"formula": "Co", "share_of_atoms": 0.062}], "energy_above_that_mixture_meV_per_atom": 85}, "notes_on_the_results": {"notes": ["Through its 6 S, Na shares faces with 2 Na, edges with 3 Co and 2 Np, and corners with 2 Co and 12 Np. Through its 4 S, Co shares edges with 3 Na and 4 Np, and corners with 2 Na, 2 Co (Co–S–Co 108°) and 2 Np. Through its 6 S, Np shares edges with 1 Na, 2 Co and 5 Np, and corners with 6 Na, 1 Co and 3 Np (Np–S–Np 141 to 180°).", "The formation energy is relative to bcc Na, ferromagnetic fcc Co (lower in r²SCAN than its usual form), α-Np and orthorhombic S₈.", "Its gap is called direct or indirect in the zone of the magnetic cell, which is twice as large as the crystal's primitive cell and folds its bands. r²SCAN puts the filled 5f levels of neptunium too high and the empty ones too low, so the real gap may be much wider than r²SCAN's. Spin–orbit coupling, which is left out, splits the 5f bands of neptunium, and may change the band gap markedly.", "Its bands and formation energy have no values with spin–orbit coupling, since the further runs for that didn't find the crystal's gap again, even without the coupling. In r²SCAN their gaps are 0.10 eV with it and 0.47 eV without it, on their own k-mesh."]}, "run_times": {"relaxation_and_ground_state": ["The learned potential PET-OMat, first guess at the structure, which DFT may not use (16 atoms): 8 s on 4 vCPUs (Intel Xeon).", "r²SCAN single point (16 atoms, 40 k-points, spin-polarised): 2.4 min on 4 vCPUs (Intel Xeon).", "r²SCAN single point, 28 runs (spin-polarised): from 33 s (16 atoms, 180 k-points, light settings) to 16 min (32 atoms, 90 k-points, light settings) on 16 vCPUs, summing to 2.5 h.", "r²SCAN single point (32 atoms, 80 k-points, spin-polarised, light settings): 13 min on 32 vCPUs (Intel Xeon).", "r²SCAN relaxation, 2 runs (spin-polarised): 8.5 min (16 atoms, 180 k-points, 11 steps) and 13 min (32 atoms, 126 k-points, 7 steps) on 16 vCPUs (Intel Xeon).", "r²SCAN relaxation (32 atoms, 56 k-points, spin-polarised, 8 steps): 36 min on 32 vCPUs (Intel Xeon).", "r²SCAN single point, with its SCF unconverged (16 atoms, 180 k-points, spin-polarised, light settings): 5.1 min on 16 vCPUs (Intel Xeon).", "r²SCAN relaxation, with its SCF unconverged (32 atoms, 56 k-points, spin-polarised): 4.2 min on 16 vCPUs (AMD EPYC).", "r²SCAN single point with band energies, 3 runs (32 atoms, spin-polarised): from 2.4 min (20 k-points, bands at 11 k-points) to 33 min (126 k-points, bands at 5 k-points) on 16 vCPUs (Intel Xeon), summing to 66 min.", "r²SCAN+SOC single point with band energies (32 atoms, 20 k-points, bands at 11 k-points): 78 min on 16 vCPUs (Intel Xeon).", "Together these used 114 vCPU-hours."]}}